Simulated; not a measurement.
{"formula": "LiTmSiO4", "space_group": "Pnma", "property": "elastic stiffness", "method": {"name": "r²SCAN, from the stresses under strains of about 1% with the atoms relaxed, at 0 K", "program": "our DFT code", "known_error": "In our tests of r²SCAN on semiconductors and insulators without moments, the bulk modulus was typically 6% from the measured one (167 crystals), and the shear modulus 4%, mostly too high (57)."}, "notes": ["The constants are the independent ones, in Voigt's notation, with x along a and y in the plane of a and b.", "The first three moduli are a polycrystal's, as Hill's means of Reuss's and Voigt's bounds, and they give the sound speeds and the Debye temperature. The hydrostatic bulk modulus is a single crystal's, in the limit of zero pressure. The minimum conductivity is Cahill's estimate of what vibrations alone would carry in the same solid fully disordered, at high temperature, and isn't the crystal's.", "An elastically stable crystal can still have unstable vibrations.", "With 4f held in the core, any softening from those electrons' order or their response to a strain is left out. In our tests on 19 such crystals of trivalent lanthanides, eight of them elements, the bulk modulus was typically 4% from the measured one.", "The remaining notes are on the crystal's structure and ground state.", "A real form can lie above another if it is made at high pressure or temperature. DFT can also misrank two forms, as r²SCAN puts rutile above anatase, and hcp Co above bcc.", "Tm is calculated as trivalent, with its 4f electrons held in the core, so their moment and levels are left out. Its PAW file is pslibrary's, regenerated with an added f projector that was set by agreement with VASP.", "Tm's empty 4f level may really lie below the conduction band, and narrow the gap.", "The gap in r²SCAN is usually too narrow, unless a real 4f level lies inside it."], "values": {"bulk_modulus_GPa": 98.7, "shear_modulus_GPa": 55.5, "young_modulus_GPa": 140, "poisson_ratio": 0.26, "elastically_stable": true, "elastic_constants_GPa": {"C11": 156, "C12": 70.7, "C13": 43.9, "C22": 206, "C23": 64.8, "C33": 179, "C44": 45.9, "C55": 55.0, "C66": 58.3}, "density_g_per_cm3": 5.48, "hydrostatic_bulk_modulus_GPa": 97.3, "bulk_modulus_bounds_GPa": [97.3, 100], "shear_modulus_bounds_GPa": [55.0, 56.0], "universal_anisotropy_index": 0.12, "bulk_over_shear_modulus": 1.78, "young_moduli_along_x_y_z_GPa": [129, 162, 155], "linear_compressibilities_along_x_y_z_per_TPa": [4.36, 2.18, 3.73], "longitudinal_sound_speed_km_per_s": 5.61, "transverse_sound_speed_km_per_s": 3.18, "mean_sound_speed_km_per_s": 3.54, "debye_temperature_K": 465, "minimum_lattice_thermal_conductivity_W_per_m_K": 1.3}, "structure": {"cell": {"a": 10.71, "b": 6.21, "c": 4.88}, "sites": [["Li", "4a", 0, 0, 0], ["Tm", "4c", 0.2232, 0.25, 0.4761], ["Si", "4c", 0.413, 0.25, 0.9138], ["O", "4c", 0.052, 0.25, 0.7166], ["O", "4c", 0.4037, 0.25, 0.2423], ["O", "8d", 0.1621, 0.5455, 0.2706]], "relaxed_in": "r²SCAN", "starting_structure": "a calculated one from the Materials Project"}, "ground_state": {"method": "r²SCAN", "program": "our DFT code", "energy_above_hull_meV_per_atom": 9, "magnetic_order_without_4f_moments": "none"}, "notes_on_the_results": {"notes": ["The remaining notes are on the crystal's structure and ground state.", "The crystal lies 9 meV per atom above another structure of this formula, one built by analogy with a form of LiYSiO₄, in space group P2_1/c."]}, "run_times": {"this_property": ["Our DFT code, r²SCAN relaxation in a fixed cell for the elastic constants, 7 runs (28 atoms, 60 k-points): from 10 s (2 steps) to 23 s (5 steps) on 16 vCPUs (AMD EPYC), summing to 2.1 min."]}}